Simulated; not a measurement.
{"formula": "FePO4", "space_group": "Pc", "property": "orbital make-up of the electronic states", "method": {"name": "r²SCAN+U (U = 2.5 eV on Fe), with Löwdin's projections of the states", "program": "our DFT code", "known_error": "In our tests on eleven compounds of Cr to Ni, VASP's U, which acts on other orbitals than our DFT code's, gave the d states 1 to 9 points more of the valence edge, in one made the lowest empty state another band's, and moved the d states' centre up by up to 0.4 eV and the anion's p down by up to 0.6 in the five where those were compared, while another choice of orbitals often changes a share by 10 to 60% of itself."}, "notes": ["Our DFT code projects the states on free atoms' orbitals, made orthogonal by Löwdin's method, and our own script averages over energy, so counts and shares are approximate.", "A shell's centre is the mean energy of the middle 80% of its filled states, over all its element's atoms, and its marks are the means around their 10% and 90% points. Its count includes its share of the bonds, so a formally empty shell has one too.", "What a shell has below the lowest energy that is counted, as in the 2s bands of N, O and F, is left out, so its count can be short.", "Energies are from the valence-band top, and states are counted down to −12 eV. A shell may have gaps between its marks, so its centre is a mean and needn't be a level. Weight in a distant band can pull a mark far out, and the centre too.", "The U lowers the filled states of the shell that it acts on and raises the empty ones, so these figures depend on its size.", "The shares of the highest filled and the lowest empty state are means over any states that are degenerate with them. Those within 0.3 eV can differ, since a flatter band nearby can outweigh that state.", "The rest of the states lies in shells that aren't named, such as most elements' outer s, or in no orbital, as between the atoms. Most metals' empty p shells aren't projected on, so their neighbours' counts and shares take in part of that weight.", "The remaining notes are on the crystal's structure and ground state.", "In our tests on oxides, the gap in r²SCAN with a U missed measured ones by 0.5 eV on average, and was about as often too wide as too narrow.", "r²SCAN+U can choose the wrong magnetic order, or give one to a crystal that really has none."], "caution": "The crystal's structure or ground state is in some doubt; see the notes after the results.", "values": {"filled_shells": {"Fe 3d": {"electrons_per_atom": 5.7, "centre_eV": -5.16, "lower_mark_eV": -7.5, "upper_mark_eV": -1.4}, "P 3p": {"electrons_per_atom": 1.0, "centre_eV": -4.92, "lower_mark_eV": -6.9, "upper_mark_eV": -2.2}, "O 2p": {"electrons_per_atom": 5.1, "centre_eV": -2.68, "lower_mark_eV": -6.8, "upper_mark_eV": -0.4}}, "shares_within_0.3_eV_of_the_valence_band_top_percent": {"O 2p": 91, "Fe 3d": 7, "the rest": 1}, "shares_within_0.3_eV_of_the_conduction_band_bottom_percent": {"Fe 3d": 87, "O 2p": 11, "P 3p": 1, "the rest": 1}, "shares_of_the_highest_filled_state_percent": {"O 2p": 91, "Fe 3d": 8, "the rest": 1}, "shares_of_the_lowest_empty_state_percent": {"Fe 3d": 87, "O 2p": 10, "P 3p": 1, "the rest": 1}}, "structure": {"cell": {"a": 8.527, "b": 4.959, "c": 8.916, "beta": 94.17}, "sites": [["Fe", "2a", 0, 0.1074, 0], ["Fe", "2a", 0.4966, 0.3761, 0.2303], ["P", "2a", 0.3723, 0.1033, 0.5414], ["P", "2a", 0.8713, 0.3977, 0.3096], ["O", "2a", 0.2122, 0.0351, 0.04], ["O", "2a", 0.3792, 0.3266, 0.6605], ["O", "2a", 0.3954, 0.2239, 0.3872], ["O", "2a", 0.5005, 0.1095, 0.0805], ["O", "2a", 0.6998, 0.4914, 0.2877], ["O", "2a", 0.8879, 0.2043, 0.4444], ["O", "2a", 0.9191, 0.2544, 0.1687], ["O", "2a", 0.9767, 0.3549, 0.8407]], "relaxed_in": "r²SCAN+U (U = 2.5 eV on Fe)", "starting_structure": "a calculated one from the Alexandria database"}, "ground_state": {"method": "r²SCAN+U", "program": "our DFT code", "energy_above_hull_meV_per_atom": 34, "magnetic_order": "antiferromagnetic"}, "notes_on_the_results": {"notes": ["The remaining notes are on the crystal's structure and ground state.", "The crystal lies 34 meV per atom above another structure of this formula, one from the Materials Project in space group P-1.", "Another structure of this formula, a measured one (COD 1518115) in space group P3_121, lies 17 meV per atom below the crystal."]}, "run_times": {"this_property": ["Our DFT code, r²SCAN+U single point with density of states (48 atoms, 45 k-points, 308-point k-mesh for the density of states, spin-polarised): 16 min on 16 vCPUs (Intel Xeon)."]}}